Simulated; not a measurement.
{"film": "amorphous In–Ga–Zn oxide (In:Ga:Zn = 1:3:6)", "defect": "one H in an oxygen vacancy", "method": "Plane-wave PAW DFT in VASP 6.6.1, with the potentials In_d, Ga_d_GW, Zn, O and H, at 450 eV, in a periodic amorphous cell of about 72 metal atoms, made self-consistent at the one k-point (¼, ¼, ¼). Each run begins with a rough one in PBEsol, which in a charged cell gives a BRMIX warning, as it starts from neutral atoms. Every run is a single point at a structure that r²SCAN relaxed in our DFT code, in a cell that a learned potential had quenched. A defect's structure is a minimum from a search about one site. It needn't be the lowest there, nor its charge the stable one. The cell has one defect for about 100 O, and a uniform background cancels any charge. Its O are matched to the perfect film's by the least movement, which also names any vacant site, and a distance from the defect is from the nearest of that site and its H. r²SCAN and LAK are meta-GGAs, and HSE06 is a screened hybrid. A quadrupole coupling, as NMR sees it, is C_Q = eQV_zz/h, where V_zz is the largest principal value in size of the electric field gradient at the nucleus, with the atoms at rest and no spin. η is that tensor's asymmetry, from 0 to 1, and near 1 the sign of C_Q means little. Q is 2.85783 for ²H, −25.58 for ¹⁷O, 772 for ¹¹⁵In, 107 for ⁷¹Ga and 122 for ⁶⁷Zn, in mb (Pyykkö, Mol. Phys. 116, 1328, 2018), the last good to 8%. The cores are frozen, so their polarisation is left out. The atoms described are any H, any hydroxyl's O, the nearest metal to any H on metal and, where electrons are trapped, the nearby metal or pair of metals whose spheres gain most s electrons in r²SCAN. Beside an H, those must also match the metals that hold the electrons in our DFT code. If that leaves no O or no metal, the most changed one is added, which is that within 4 Å whose 1s level the defect moves most, up or down. In, Ga and Zn count as bonded to O within 2.65, 2.35 and 2.5 Å, and to H within 2.45, 2.2 and 2.25, and H to O within 1.3.", "film's_making": "The film is modelled by 8 cubic, periodic and stoichiometric cells of 154 atoms, with no surface and no hydrogen of their own. A learned potential cooled each from a melt, at 10 K/ps from 1,900 to 700 K, at no pressure. r²SCAN relaxed the cells to zero pressure, though a cube keeps a shear stress of about 1 GPa, and aged them: it put a vacancy (neutral, and +2) or a proton at each O, or a hydride beside each metal atom, relaxed, undid that and relaxed again, and kept any form that was over 0.04 eV lower with no O–O or metal–metal bond. A wider search can still find lower ones. A sputtered or ALD film isn't made so, and its structure may differ.", "known_errors": "Against PySCF's r²SCAN with all electrons in 11 small molecules, the gradients at In, Ga and Zn were on average 10 to 12% too small with the usual potentials, and 2 to 4% with semicore ones, which free the next s and p shells. With either they were about 4% too small at O, and 3% too large at H. In four cells of amorphous InGaZnO₄, semicore potentials raised In's by 10%, Ga's by 9% and Zn's by 4%. No value here is corrected for that. In five defects' cells with the usual potentials, a cutoff of 600 eV or four k-points moved an element's in r²SCAN by under 1% on average. No larger cell was tried, and no second code has repeated a film.", "lab_check": "Against seven measured couplings of Zn, Ga and O in crystalline oxides and hydroxides, r²SCAN's median miss was 20%, which misses our bar of 15%, LAK's 20% and HSE06's 18%. r²SCAN's were 20 to 26% too small at three Ga, 43% at the one Zn, and up to 17% too large at three O. With semicore potentials, which we tried afterwards, its median miss was 18%. We found none at In or H, or in a film.", "series": "Quadrupole couplings: single H atoms in oxygen vacancies in amorphous In–Ga–Zn oxide (In:Ga:Zn = 1:3:6)", "cell": {"name": "cell 2, site 127", "atoms_with_no_defect": "In7 Ga21 Zn42 O84", "side_Å": 12.38, "film's_density_g/cm³": 5.44}, "charge": "+1", "hydrogen_is": "H on metal", "metals_about_the_vacant_site_in_the_perfect_film": "GaZn3", "atoms_within_4_Å_of_the_defect_or_described_below,_by_their_numbers_in_this_cell,_xyz_in_Å": "the vacant site: -0.10 -0.23 0.18; H 153: 0.00 0.00 0.00; Zn 38: -1.27 0.89 -0.62; Zn 43: 1.47 0.90 0.23; Zn 32: -1.34 -1.84 -0.96; O 119: -2.12 -0.99 1.59; Ga 27: -0.91 -0.65 2.86; O 78: -0.79 1.06 -2.56; O 109: -0.10 0.93 2.86; O 75: -2.66 -0.42 -1.32; O 133: 2.79 -0.35 0.98; O 85: 2.01 1.74 -1.43; O 152: 0.00 -2.08 -2.28; O 84: 1.00 2.83 0.79; O 130: 0.25 -2.12 2.67; O 105: -2.09 2.34 0.36; Zn 66: 0.56 -3.31 1.08; Zn 40: -0.70 2.58 1.93; O 89: -1.23 -3.39 0.15; Zn 50: 1.92 -2.09 -1.93; Zn 58: 0.06 -0.48 -3.44; O 137: 1.98 -3.22 -0.23; O 74: 1.99 -0.49 -3.37", "nuclei": [{"nucleus": "²H of atom 153", "is": "an H on metal", "neighbours_(and_how_many_O_each_metal_has)": "Zn at 1.67 Å (3 O), Zn at 1.74 Å (3 O); nearest O at 2.83 and 2.88 Å", "C_Q_MHz": {"r²SCAN": 0.048, "LAK": 0.049, "HSE06": 0.05}, "η": {"r²SCAN": 0.69, "LAK": 0.69, "HSE06": 0.71}}, {"nucleus": "¹⁷O of atom 119", "is": "the most changed O within 4 Å", "neighbours_(and_how_many_O_each_metal_has)": "Ga at 1.79 Å (4 O), Ga at 1.79 Å (4 O), Zn at 2.39 Å (5 O)", "from_the_defect_Å": 2.58, "in_the_perfect_film": "Ga at 1.78 Å (4 O), Ga at 1.80 Å (4 O), Zn at 2.16 Å (5 O)", "moved_from_there_Å": 0.36, "in_the_perfect_film_in_r²SCAN": {"C_Q_MHz": 4.66, "η": 0.93}, "C_Q_MHz": {"r²SCAN": -4.02, "LAK": -3.76, "HSE06": -4.25}, "η": {"r²SCAN": 0.8, "LAK": 0.84, "HSE06": 0.75}}, {"nucleus": "⁶⁷Zn of atom 38", "is": "the nearest metal to an H on metal", "neighbours": "O at 1.94, 2.00 and 2.03 Å; H at 1.67 Å; nearest metal Zn at 2.75 Å", "from_the_defect_Å": 1.67, "in_the_perfect_film": "O at 1.92, 1.96, 1.98 and 2.02 Å; nearest metal Zn at 2.74 Å", "moved_from_there_Å": 0.17, "in_the_perfect_film_in_r²SCAN": {"C_Q_MHz": -16.7, "η": 0.99}, "C_Q_MHz": {"r²SCAN": 18.2, "LAK": 18.6, "HSE06": 18.9}, "η": {"r²SCAN": 0.64, "LAK": 0.62, "HSE06": 0.63}}], "other_atoms_within_4_Å": {"columns": "the atom (and its neighbours), its distance from the defect in Å, C_Q in MHz in the perfect film in r²SCAN, the same here in r²SCAN, LAK and HSE06, and η here in r²SCAN", "rows": ["Zn 43 (3 O and 1 H, was 4 O) 1.74 18.4 -15.2 -15.3 -15.8 0.85", "Zn 32 (3 O, was 4 O) 2.33 20.4 47.1 48.0 47.8 0.11", "Ga 27 (4 O) 2.83 -17.5 25.3 25.4 26.5 0.89", "O 78 (GaZn3) 2.88 3.79 3.15 2.98 3.22 0.38", "O 109 (GaZn2) 2.92 4.69 5.08 4.75 5.25 0.83", "O 75 (GaZn3) 2.97 3.01 3.24 3.08 3.35 0.73", "O 133 (GaZn2) 2.98 5.47 5.85 5.51 6.03 0.24", "O 85 (InGaZn) 3.02 5.30 5.27 4.87 5.49 0.39", "O 152 (Zn4) 3.08 1.87 2.15 2.13 -2.18 0.97", "O 84 (InZn3) 3.11 -2.63 -2.84 -2.72 -2.94 0.55", "O 130 (Ga3Zn) 3.14 -2.01 1.61 1.56 1.66 0.20", "O 105 (GaZn3) 3.16 3.43 3.42 3.29 3.51 0.78", "Zn 66 (4 O) 3.28 -14.7 -15.8 -16.0 -16.4 0.72", "Zn 40 (5 O) 3.29 15.0 13.9 14.2 14.1 0.69", "O 89 (Zn4) 3.35 0.72 1.00 1.00 1.00 0.17", "Zn 50 (4 O) 3.43 48.5 48.0 49.0 48.2 0.47", "Zn 58 (4 O) 3.47 19.3 19.4 19.8 19.8 0.89", "O 137 (Zn4) 3.67 2.60 2.61 2.49 2.72 0.60", "O 74 (GaZn4) 3.95 2.68 -2.72 -2.58 -2.86 0.86"]}, "run_times": ["r²SCAN ground state, with core levels and field gradients, in VASP, 2 runs (154 atoms): 357 to 419 s each on 16 vCPUs (AMD EPYC, Intel Xeon).", "LAK ground state, with core levels and field gradients, in VASP (154 atoms): 487 s on 16 vCPUs (Intel Xeon).", "HSE06 ground state, with core levels and field gradients, in VASP (154 atoms): 2,700 s on 16 vCPUs (Intel Xeon)."]}